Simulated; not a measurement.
{"material": "amorphous Mg₀.₆B₀.₄O₁.₂ on GaN", "family": "amorphous insulators on GaN and silicon carbide", "design": {"channel": "GaN", "host": "Mg", "guest": "B", "share": 0.4, "nitrogen": 0}, "what": "one periodic stack of amorphous Mg₀.₆B₀.₄O₁.₂ and GaN(0001), with two interfaces", "formula": "Ga120Mg39B26H18N120O87", "method": "Quenched from the melt with the learned potential PET-MAD, and partly relaxed in r²SCAN with the channel's inner planes held. The barriers use this stack's line-up, HSE06 edges for the channel, and dielectric-dependent PBE0 edges for the vibrating glass. The channel is two mirrored halves, whose backs are capped with hydrogen and face each other across a gap.", "check_against_measurements": {"summary": "Barriers for holes were compared with 18 photoemission values from three groups, mostly of simple oxides on GaN. A change of insulator within one group's values was 0.63 eV off, against 1.03 eV for predicting no change, but among the metal oxides alone it was hardly better than predicting no change. Barriers for electrons failed the same check (1.6 eV off, no better than no change), and oxynitrides, the interface's own dipole and the other properties are unchecked.", "properties": {"barrier for holes": {"bar": "missed, with an error in a change of 0.63 eV, where 0.5 was allowed and predicting no change gives 1.03", "least_change_taken_as_resolved": "0.65 eV"}}, "failed": {"barrier for electrons": "an error in a change of 1.63 eV, against a bar of 0.50 and 1.60 for predicting no change"}}, "known_limit": "Against 12 measured cases on GaN and SiC, ten of this method's conduction edges were within about 0.8 eV, as often high as low. MgO's was about 3 eV too low, and that of an oxide of Al and Ti 1.5 eV too high. So a change in the barrier for electrons between insulators was no better than predicting none.", "caveats": ["By our own rule, a cell is partly crystallised if its cations' strongest Bragg peak is over half a perfect crystal's. Glassy ones have 0.15 to 0.4 of it, and some lie between.", "The hybrid's gaps of these glasses can miss those of real films by about 2 eV either way. Silica's is 9.9 eV against a measured 8.9 (Afanas'ev and Stesmans, 2000), and MgO's barriers on GaN are 2.3 eV for holes and 0.1 for electrons, against a measured 1.2 and 2.8 (Supardan and colleagues, 2019)."], "why_null": "On GaN, this method put the conduction edge about 3 eV too low for MgO, and 1.5 eV too high for an oxide of Al and Ti, so it gives no barrier for electrons for insulators like those.", "against_photoemission": "This very pair wasn't compared. In the check's MgO on GaN, the insulator's conduction edge over the channel's valence edge is 2.91 eV below one group's measured value, and the barrier for holes is 1.12 eV above one group's measured value. This design may miss by another amount.", "quench_ps": 13.8, "partly_crystallised": false, "strongest_bragg_peak_of_the_cations": 0.295, "barriers_ev": {"electrons": null, "holes": 1.636}, "r2scan_gap_at_one_k_point_ev": 2.118, "largest_force_left_ev_angstrom": 0.109, "structure_from_learned_potential": {"lattice_angstrom": [[9.567, 5.524, 0.0], [-9.567, 5.524, 0.0], [0.0, 0.0, 47.304]], "sites_fractional": [["Ga", 0.9992, 0.502, 0.592], ["Ga", 0.1746, 0.835, 0.5925], ["Ga", 0.0071, 0.0027, 0.594], ["Ga", 0.175, 0.3384, 0.5942], ["Ga", 0.339, 0.6735, 0.5914], ["Ga", 0.3358, 0.1673, 0.5925], ["Ga", 0.5074, 0.5014, 0.591], ["Ga", 0.6719, 0.8332, 0.5939], ["Ga", 0.501, 0.9989, 0.5939], ["Ga", 0.6638, 0.3337, 0.5921], ["Ga", 0.8416, 0.6641, 0.5919], ["Ga", 0.8328, 0.1683, 0.5944], ["N", 0.1685, 0.666, 0.5789], ["N", 0.3371, 0.0014, 0.5788], ["N", 0.169, 0.1703, 0.5797], ["N", 0.3412, 0.5068, 0.5796], ["N", 0.5075, 0.8368, 0.5794], ["N", 0.4994, 0.3331, 0.578], ["N", 0.6758, 0.6677, 0.5792], ["N", 0.8381, 0.0028, 0.581], ["N", 0.6649, 0.1669, 0.5799], ["N", 0.8327, 0.4959, 0.5787], ["N", 0.0064, 0.8341, 0.5798], ["N", 0.0035, 0.3353, 0.5812], ["Ga", 0.1669, 0.6669, 0.5377], ["Ga", 0.3342, 0.0004, 0.538], ["Ga", 0.1669, 0.1671, 0.5385], ["Ga", 0.3341, 0.5006, 0.5381], ["Ga", 0.5016, 0.8344, 0.5382], ["Ga", 0.4996, 0.3328, 0.5375], ["Ga", 0.668, 0.6672, 0.538], ["Ga", 0.8341, 0.0005, 0.5391], ["Ga", 0.666, 0.1662, 0.5385], ["Ga", 0.8329, 0.4993, 0.5375], ["Ga", 0.0012, 0.834, 0.5383], ["Ga", 0.0004, 0.333, 0.5389], ["N", 0.0, 0.5, 0.5247], ["N", 0.1667, 0.8333, 0.5247], ["N", 0.0, 0.0, 0.5247], ["N", 0.1667, 0.3333, 0.5247], ["N", 0.3333, 0.6667, 0.5247], ["N", 0.3333, 0.1667, 0.5247], ["N", 0.5, 0.5, 0.5247], ["N", 0.6667, 0.8333, 0.5247], ["N", 0.5, 0.0, 0.5247], ["N", 0.6667, 0.3333, 0.5247], ["N", 0.8333, 0.6667, 0.5247], ["N", 0.8333, 0.1667, 0.5247], ["Ga", 0.0, 0.5, 0.4833], ["Ga", 0.1667, 0.8333, 0.4833], ["Ga", 0.0, 0.0, 0.4833], ["Ga", 0.1667, 0.3333, 0.4833], ["Ga", 0.3333, 0.6667, 0.4833], ["Ga", 0.3333, 0.1667, 0.4833], ["Ga", 0.5, 0.5, 0.4833], ["Ga", 0.6667, 0.8333, 0.4833], ["Ga", 0.5, 0.0, 0.4833], ["Ga", 0.6667, 0.3333, 0.4833], ["Ga", 0.8333, 0.6667, 0.4833], ["Ga", 0.8333, 0.1667, 0.4833], ["N", 0.1667, 0.6667, 0.4698], ["N", 0.3333, 1.0, 0.4698], ["N", 0.1667, 0.1667, 0.4698], ["N", 0.3333, 0.5, 0.4698], ["N", 0.5, 0.8333, 0.4698], ["N", 0.5, 0.3333, 0.4698], ["N", 0.6667, 0.6667, 0.4698], ["N", 0.8333, 1.0, 0.4698], ["N", 0.6667, 0.1667, 0.4698], ["N", 0.8333, 0.5, 0.4698], ["N", 0.0, 0.8333, 0.4698], ["N", 1.0, 0.3333, 0.4698], ["Ga", 0.1667, 0.6667, 0.4284], ["Ga", 0.3333, 1.0, 0.4284], ["Ga", 0.1667, 0.1667, 0.4284], ["Ga", 0.3333, 0.5, 0.4284], ["Ga", 0.5, 0.8333, 0.4284], ["Ga", 0.5, 0.3333, 0.4284], ["Ga", 0.6667, 0.6667, 0.4284], ["Ga", 0.8333, 1.0, 0.4284], ["Ga", 0.6667, 0.1667, 0.4284], ["Ga", 0.8333, 0.5, 0.4284], ["Ga", 0.0, 0.8333, 0.4284], ["Ga", 1.0, 0.3333, 0.4284], ["N", 0.0, 0.5, 0.4149], ["N", 0.1667, 0.8333, 0.4149], ["N", 0.0, 0.0, 0.4149], ["N", 0.1667, 0.3333, 0.4149], ["N", 0.3333, 0.6667, 0.4149], ["N", 0.3333, 0.1667, 0.4149], ["N", 0.5, 0.5, 0.4149], ["N", 0.6667, 0.8333, 0.4149], ["N", 0.5, 0.0, 0.4149], ["N", 0.6667, 0.3333, 0.4149], ["N", 0.8333, 0.6667, 0.4149], ["N", 0.8333, 0.1667, 0.4149], ["Ga", 0.0, 0.5, 0.3735], ["Ga", 0.1667, 0.8333, 0.3735], ["Ga", 0.0, 0.0, 0.3735], ["Ga", 0.1667, 0.3333, 0.3735], ["Ga", 0.3333, 0.6667, 0.3735], ["Ga", 0.3333, 0.1667, 0.3735], ["Ga", 0.5, 0.5, 0.3735], ["Ga", 0.6667, 0.8333, 0.3735], ["Ga", 0.5, 0.0, 0.3735], ["Ga", 0.6667, 0.3333, 0.3735], ["Ga", 0.8333, 0.6667, 0.3735], ["Ga", 0.8333, 0.1667, 0.3735], ["N", 0.1667, 0.6667, 0.36], ["N", 0.3333, 1.0, 0.36], ["N", 0.1667, 0.1667, 0.36], ["N", 0.3333, 0.5, 0.36], ["N", 0.5, 0.8333, 0.36], ["N", 0.5, 0.3333, 0.36], ["N", 0.6667, 0.6667, 0.36], ["N", 0.8333, 1.0, 0.36], ["N", 0.6667, 0.1667, 0.36], ["N", 0.8333, 0.5, 0.36], ["N", 0.0, 0.8333, 0.36], ["N", 1.0, 0.3333, 0.36], ["H", 0.3333, 1.0, 0.3384], ["H", 0.1667, 0.1667, 0.3384], ["H", 0.3333, 0.5, 0.3384], ["H", 0.5, 0.8333, 0.3384], ["H", 0.6667, 0.6667, 0.3384], ["H", 0.6667, 0.1667, 0.3384], ["H", 0.8333, 0.5, 0.3384], ["H", 0.0, 0.8333, 0.3384], ["H", 1.0, 0.3333, 0.3384], ["Ga", 0.9925, 0.4957, 0.9998], ["Ga", 0.1708, 0.8362, 0.9985], ["Ga", 0.0047, 0.0082, 1.0], ["Ga", 0.1701, 0.3375, 0.0026], ["Ga", 0.3325, 0.6606, 0.0012], ["Ga", 0.3343, 0.1685, 0.9991], ["Ga", 0.5094, 0.4987, 0.0016], ["Ga", 0.6696, 0.8369, 0.0014], ["Ga", 0.5055, 0.9966, 0.0017], ["Ga", 0.6644, 0.3322, 0.0018], ["Ga", 0.8385, 0.6696, 0.999], ["Ga", 0.8389, 0.1712, 0.9977], ["N", 0.1661, 0.6665, 0.0123], ["N", 0.3381, 0.0001, 0.0124], ["N", 0.1704, 0.171, 0.0143], ["N", 0.3418, 0.5009, 0.0143], ["N", 0.498, 0.8277, 0.0141], ["N", 0.4982, 0.3291, 0.0151], ["N", 0.6725, 0.6717, 0.0135], ["N", 0.8361, 0.0046, 0.0134], ["N", 0.6701, 0.1665, 0.0132], ["N", 0.8303, 0.5007, 0.0142], ["N", 0.0065, 0.839, 0.0127], ["N", 0.0016, 0.3347, 0.014], ["Ga", 0.1662, 0.6669, 0.0544], ["Ga", 0.3335, 0.0, 0.0544], ["Ga", 0.1673, 0.1668, 0.0552], ["Ga", 0.3349, 0.5002, 0.0555], ["Ga", 0.4997, 0.8323, 0.0554], ["Ga", 0.4993, 0.3322, 0.0556], ["Ga", 0.6681, 0.6676, 0.0549], ["Ga", 0.8344, 0.0015, 0.0547], ["Ga", 0.668, 0.167, 0.0548], ["Ga", 0.8331, 0.5006, 0.0551], ["Ga", 0.001, 0.8341, 0.0543], ["Ga", 0.9994, 0.3331, 0.055], ["N", 0.0, 0.5, 0.0684], ["N", 0.1667, 0.8333, 0.0684], ["N", 0.0, 0.0, 0.0684], ["N", 0.1667, 0.3333, 0.0684], ["N", 0.3333, 0.6667, 0.0684], ["N", 0.3333, 0.1667, 0.0684], ["N", 0.5, 0.5, 0.0684], ["N", 0.6667, 0.8333, 0.0684], ["N", 0.5, 0.0, 0.0684], ["N", 0.6667, 0.3333, 0.0684], ["N", 0.8333, 0.6667, 0.0684], ["N", 0.8333, 0.1667, 0.0684], ["Ga", 0.0, 0.5, 0.1098], ["Ga", 0.1667, 0.8333, 0.1098], ["Ga", 0.0, 0.0, 0.1098], ["Ga", 0.1667, 0.3333, 0.1098], ["Ga", 0.3333, 0.6667, 0.1098], ["Ga", 0.3333, 0.1667, 0.1098], ["Ga", 0.5, 0.5, 0.1098], ["Ga", 0.6667, 0.8333, 0.1098], ["Ga", 0.5, 0.0, 0.1098], ["Ga", 0.6667, 0.3333, 0.1098], ["Ga", 0.8333, 0.6667, 0.1098], ["Ga", 0.8333, 0.1667, 0.1098], ["N", 0.1667, 0.6667, 0.1233], ["N", 0.3333, 1.0, 0.1233], ["N", 0.1667, 0.1667, 0.1233], ["N", 0.3333, 0.5, 0.1233], ["N", 0.5, 0.8333, 0.1233], ["N", 0.5, 0.3333, 0.1233], ["N", 0.6667, 0.6667, 0.1233], ["N", 0.8333, 1.0, 0.1233], ["N", 0.6667, 0.1667, 0.1233], ["N", 0.8333, 0.5, 0.1233], ["N", 0.0, 0.8333, 0.1233], ["N", 1.0, 0.3333, 0.1233], ["Ga", 0.1667, 0.6667, 0.1647], ["Ga", 0.3333, 1.0, 0.1647], ["Ga", 0.1667, 0.1667, 0.1647], ["Ga", 0.3333, 0.5, 0.1647], ["Ga", 0.5, 0.8333, 0.1647], ["Ga", 0.5, 0.3333, 0.1647], ["Ga", 0.6667, 0.6667, 0.1647], ["Ga", 0.8333, 1.0, 0.1647], ["Ga", 0.6667, 0.1667, 0.1647], ["Ga", 0.8333, 0.5, 0.1647], ["Ga", 0.0, 0.8333, 0.1647], ["Ga", 1.0, 0.3333, 0.1647], ["N", 0.0, 0.5, 0.1782], ["N", 0.1667, 0.8333, 0.1782], ["N", 0.0, 0.0, 0.1782], ["N", 0.1667, 0.3333, 0.1782], ["N", 0.3333, 0.6667, 0.1782], ["N", 0.3333, 0.1667, 0.1782], ["N", 0.5, 0.5, 0.1782], ["N", 0.6667, 0.8333, 0.1782], ["N", 0.5, 0.0, 0.1782], ["N", 0.6667, 0.3333, 0.1782], ["N", 0.8333, 0.6667, 0.1782], ["N", 0.8333, 0.1667, 0.1782], ["Ga", 0.0, 0.5, 0.2196], ["Ga", 0.1667, 0.8333, 0.2196], ["Ga", 0.0, 0.0, 0.2196], ["Ga", 0.1667, 0.3333, 0.2196], ["Ga", 0.3333, 0.6667, 0.2196], ["Ga", 0.3333, 0.1667, 0.2196], ["Ga", 0.5, 0.5, 0.2196], ["Ga", 0.6667, 0.8333, 0.2196], ["Ga", 0.5, 0.0, 0.2196], ["Ga", 0.6667, 0.3333, 0.2196], ["Ga", 0.8333, 0.6667, 0.2196], ["Ga", 0.8333, 0.1667, 0.2196], ["N", 0.1667, 0.6667, 0.2331], ["N", 0.3333, 1.0, 0.2331], ["N", 0.1667, 0.1667, 0.2331], ["N", 0.3333, 0.5, 0.2331], ["N", 0.5, 0.8333, 0.2331], ["N", 0.5, 0.3333, 0.2331], ["N", 0.6667, 0.6667, 0.2331], ["N", 0.8333, 1.0, 0.2331], ["N", 0.6667, 0.1667, 0.2331], ["N", 0.8333, 0.5, 0.2331], ["N", 0.0, 0.8333, 0.2331], ["N", 1.0, 0.3333, 0.2331], ["H", 0.3333, 1.0, 0.2547], ["H", 0.1667, 0.1667, 0.2547], ["H", 0.3333, 0.5, 0.2547], ["H", 0.5, 0.8333, 0.2547], ["H", 0.6667, 0.6667, 0.2547], ["H", 0.6667, 0.1667, 0.2547], ["H", 0.8333, 0.5, 0.2547], ["H", 0.0, 0.8333, 0.2547], ["H", 1.0, 0.3333, 0.2547], ["O", 0.238, 0.6422, 0.8624], ["O", 0.7202, 0.2012, 0.6763], ["O", 0.5546, 0.4954, 0.964], ["O", 0.4171, 0.975, 0.8199], ["O", 0.0657, 0.5459, 0.9133], ["O", 0.4677, 0.8299, 0.8747], ["O", 0.5141, 0.3594, 0.6704], ["O", 0.8575, 0.6887, 0.9609], ["Mg", 0.7101, 0.6882, 0.9351], ["O", 0.6374, 0.3504, 0.6309], ["Mg", 0.0366, 0.5801, 0.7715], ["B", 0.1178, 0.2244, 0.8934], ["O", 0.1989, 0.5269, 0.6855], ["Mg", 0.9066, 0.8178, 0.8787], ["Mg", 0.0395, 0.5588, 0.8737], ["Mg", 0.2218, 0.1616, 0.8525], ["O", 0.9241, 0.3806, 0.7833], ["O", 0.1428, 0.7042, 0.7365], ["B", 0.7817, 0.5377, 0.7342], ["B", 0.3801, 0.9388, 0.6909], ["B", 0.9145, 0.9968, 0.8402], ["O", 0.8386, 0.1832, 0.959], ["Mg", 0.7854, 0.7028, 0.7812], ["O", 0.8736, 0.6581, 0.6318], ["O", 0.5963, 0.4934, 0.7641], ["O", 0.4934, 0.1136, 0.9144], ["O", 0.0174, 0.9806, 0.6325], ["O", 0.8897, 0.6096, 0.8832], ["Mg", 0.3176, 0.8093, 0.7901], ["O", 0.2761, 0.4349, 0.7202], ["O", 0.2085, 0.3763, 0.6321], ["B", 0.2299, 0.4946, 0.7974], ["Mg", 0.1999, 0.9985, 0.6502], ["Mg", 0.5804, 0.1868, 0.8228], ["Mg", 0.0389, 0.0766, 0.789], ["B", 0.3399, 0.84, 0.6413], ["O", 0.9791, 0.4914, 0.9618], ["O", 0.5224, 0.9792, 0.9614], ["Mg", 0.9806, 0.3476, 0.9328], ["Mg", 0.2931, 0.3346, 0.7518], ["O", 0.3039, 0.4215, 0.7888], ["O", 0.5207, 0.4927, 0.631], ["O", 0.0195, 0.0325, 0.9613], ["O", 0.7118, 0.841, 0.7952], ["O", 0.4871, 0.9127, 0.7645], ["O", 0.3381, 0.6999, 0.6317], ["B", 0.7916, 0.2875, 0.8785], ["Mg", 0.5644, 0.5248, 0.8426], ["O", 0.9455, 0.2178, 0.6685], ["O", 0.9888, 0.6463, 0.6738], ["B", 0.3136, 0.5215, 0.698], ["O", 0.1358, 0.8832, 0.7102], ["O", 0.5655, 0.31, 0.7947], ["Mg", 0.5866, 0.7412, 0.8746], ["Mg", 0.9854, 0.0644, 0.6675], ["Mg", 0.871, 0.0285, 0.9345], ["O", 0.4668, 0.9664, 0.6329], ["O", 0.9432, 0.1027, 0.8221], ["Mg", 0.9885, 0.2846, 0.8372], ["O", 0.9053, 0.3636, 0.8618], ["Mg", 0.5314, 0.4566, 0.7078], ["B", 0.6202, 0.4326, 0.9506], ["O", 0.1207, 0.2824, 0.8676], ["O", 0.8876, 0.8816, 0.683], ["O", 0.8801, 0.8616, 0.9168], ["Mg", 0.8377, 0.8072, 0.6465], ["O", 0.0037, 0.5325, 0.6319], ["O", 0.1795, 0.9192, 0.7591], ["Mg", 0.1635, 0.5133, 0.6454], ["O", 0.1768, 0.176, 0.6824], ["O", 0.9845, 0.877, 0.7884], ["O", 0.2217, 0.1875, 0.807], ["O", 0.7829, 0.1692, 0.631], ["O", 0.5937, 0.1259, 0.7385], ["Mg", 0.2657, 0.1053, 0.7099], ["O", 0.3755, 0.0535, 0.6817], ["Mg", 0.0076, 0.8615, 0.946], ["B", 0.9676, 0.2039, 0.7482], ["B", 0.088, 0.848, 0.7829], ["O", 0.114, 0.7553, 0.796], ["O", 0.6505, 0.426, 0.8672], ["B", 0.6752, 0.8079, 0.8229], ["O", 0.3387, 0.1669, 0.6309], ["O", 0.1552, 0.4386, 0.8214], ["O", 0.9468, 0.2631, 0.7253], ["B", 0.9555, 0.6129, 0.6463], ["Mg", 0.671, 0.9874, 0.7835], ["O", 0.7346, 0.591, 0.7128], ["O", 0.6895, 0.5526, 0.8102], ["Mg", 0.1525, 0.6509, 0.9463], ["O", 0.1816, 0.8406, 0.9572], ["Mg", 0.189, 0.1973, 0.941], ["O", 0.6693, 0.8663, 0.9623], ["O", 0.3063, 0.6178, 0.9613], ["O", 0.7716, 0.8946, 0.845], ["O", 0.8012, 0.3092, 0.9081], ["Mg", 0.0948, 0.3046, 0.6986], ["O", 0.416, 0.9157, 0.7171], ["O", 0.4404, 0.5711, 0.6853], ["O", 0.192, 0.3636, 0.9631], ["O", 0.6659, 0.1827, 0.867], ["O", 0.8813, 0.6315, 0.753], ["Mg", 0.5618, 0.2847, 0.7527], ["B", 0.8189, 0.1977, 0.6589], ["B", 0.3621, 0.9907, 0.8445], ["O", 0.3323, 0.8234, 0.6728], ["O", 0.3684, 0.3784, 0.8351], ["Mg", 0.7644, 0.2515, 0.7164], ["B", 0.4417, 0.5662, 0.9077], ["B", 0.2836, 0.491, 0.9506], ["O", 0.2117, 0.179, 0.8983], ["O", 0.6777, 0.4859, 0.9252], ["B", 0.153, 0.8322, 0.7357], ["O", 0.3205, 0.1554, 0.9609], ["Mg", 0.3609, 0.0203, 0.944], ["B", 0.5648, 0.4067, 0.6441], ["B", 0.5005, 0.9879, 0.7406], ["O", 0.8578, 0.1448, 0.7683], ["O", 0.4026, 0.2696, 0.7305], ["O", 0.6701, 0.7984, 0.6317], ["O", 0.5554, 0.7021, 0.8327], ["O", 0.0141, 0.983, 0.8544], ["Mg", 0.1576, 0.6801, 0.6959], ["Mg", 0.5604, 0.0126, 0.8909], ["O", 0.6429, 0.3285, 0.9625], ["Mg", 0.544, 0.1693, 0.6559], ["O", 0.7259, 0.1679, 0.803], ["O", 0.2124, 0.8399, 0.6316], ["O", 0.0273, 0.2093, 0.9154], ["B", 0.6137, 0.9374, 0.9486], ["O", 0.7449, 0.3994, 0.733], ["O", 0.5527, 0.6854, 0.9166], ["O", 0.4311, 0.5333, 0.88], ["B", 0.3325, 0.7785, 0.8663], ["O", 0.6665, 0.9924, 0.9227], ["B", 0.8367, 0.2458, 0.7856], ["Mg", 0.871, 0.5148, 0.9237], ["B", 0.2991, 0.3267, 0.8104], ["Mg", 0.9194, 0.7511, 0.7023], ["Mg", 0.2733, 0.479, 0.8556], ["Mg", 0.4978, 0.6653, 0.649], ["Mg", 0.3126, 0.3031, 0.6537], ["B", 0.6155, 0.4515, 0.7903], ["O", 0.2388, 0.602, 0.7828], ["Mg", 0.5237, 0.2446, 0.8838], ["O", 0.7187, 0.6624, 0.8707], ["O", 0.0815, 0.1895, 0.7531], ["O", 0.331, 0.4746, 0.9253], ["O", 0.2897, 0.8799, 0.8631], ["B", 0.7503, 0.5579, 0.8745], ["O", 0.3913, 0.1248, 0.8522], ["Mg", 0.671, 0.187, 0.9386]]}, "structure_after_r2scan": {"lattice_angstrom": [[9.567, 5.524, 0.0], [-9.567, 5.524, 0.0], [0.0, 0.0, 47.304]], "sites_fractional": [["Ga", 0.9975, 0.5018, 0.5923], ["Ga", 0.1715, 0.8351, 0.5925], ["Ga", 0.0034, 0.0015, 0.5937], ["Ga", 0.1718, 0.336, 0.5943], ["Ga", 0.3348, 0.6711, 0.5915], ["Ga", 0.3351, 0.1671, 0.5927], ["Ga", 0.5062, 0.4993, 0.591], ["Ga", 0.6674, 0.8307, 0.5938], ["Ga", 0.4972, 0.9958, 0.5942], ["Ga", 0.6633, 0.3327, 0.5916], ["Ga", 0.8398, 0.6636, 0.5917], ["Ga", 0.832, 0.1663, 0.5955], ["N", 0.1659, 0.6657, 0.5788], ["N", 0.3355, 0.001, 0.5787], ["N", 0.1677, 0.1689, 0.5798], ["N", 0.3396, 0.5051, 0.5798], ["N", 0.5037, 0.8347, 0.5793], ["N", 0.4987, 0.3321, 0.5777], ["N", 0.6738, 0.6664, 0.5792], ["N", 0.8341, 0.0008, 0.5809], ["N", 0.6644, 0.1645, 0.5808], ["N", 0.8318, 0.4959, 0.5785], ["N", 0.004, 0.8337, 0.5795], ["N", 0.0006, 0.3343, 0.5813], ["Ga", 0.1665, 0.6669, 0.5379], ["Ga", 0.3341, 0.0005, 0.5382], ["Ga", 0.1668, 0.1671, 0.5386], ["Ga", 0.334, 0.5005, 0.5384], ["Ga", 0.501, 0.8342, 0.5383], ["Ga", 0.4993, 0.3327, 0.5374], ["Ga", 0.6678, 0.6671, 0.5381], ["Ga", 0.8336, 0.0004, 0.5392], ["Ga", 0.666, 0.1656, 0.539], ["Ga", 0.8331, 0.4995, 0.5376], ["Ga", 0.001, 0.834, 0.5383], ["Ga", 0.9999, 0.3328, 0.5392], ["N", 0.0, 0.5, 0.5247], ["N", 0.1667, 0.8333, 0.5247], ["N", 0.0, 0.0, 0.5247], ["N", 0.1667, 0.3333, 0.5247], ["N", 0.3333, 0.6667, 0.5247], ["N", 0.3333, 0.1667, 0.5247], ["N", 0.5, 0.5, 0.5247], ["N", 0.6667, 0.8333, 0.5247], ["N", 0.5, 0.0, 0.5247], ["N", 0.6667, 0.3333, 0.5247], ["N", 0.8333, 0.6667, 0.5247], ["N", 0.8333, 0.1667, 0.5247], ["Ga", 0.0, 0.5, 0.4833], ["Ga", 0.1667, 0.8333, 0.4833], ["Ga", 0.0, 0.0, 0.4833], ["Ga", 0.1667, 0.3333, 0.4833], ["Ga", 0.3333, 0.6667, 0.4833], ["Ga", 0.3333, 0.1667, 0.4833], ["Ga", 0.5, 0.5, 0.4833], ["Ga", 0.6667, 0.8333, 0.4833], ["Ga", 0.5, 0.0, 0.4833], ["Ga", 0.6667, 0.3333, 0.4833], ["Ga", 0.8333, 0.6667, 0.4833], ["Ga", 0.8333, 0.1667, 0.4833], ["N", 0.1667, 0.6667, 0.4698], ["N", 0.3333, 1.0, 0.4698], ["N", 0.1667, 0.1667, 0.4698], ["N", 0.3333, 0.5, 0.4698], ["N", 0.5, 0.8333, 0.4698], ["N", 0.5, 0.3333, 0.4698], ["N", 0.6667, 0.6667, 0.4698], ["N", 0.8333, 1.0, 0.4698], ["N", 0.6667, 0.1667, 0.4698], ["N", 0.8333, 0.5, 0.4698], ["N", 0.0, 0.8333, 0.4698], ["N", 1.0, 0.3333, 0.4698], ["Ga", 0.1667, 0.6667, 0.4284], ["Ga", 0.3333, 1.0, 0.4284], ["Ga", 0.1667, 0.1667, 0.4284], ["Ga", 0.3333, 0.5, 0.4284], ["Ga", 0.5, 0.8333, 0.4284], ["Ga", 0.5, 0.3333, 0.4284], ["Ga", 0.6667, 0.6667, 0.4284], ["Ga", 0.8333, 1.0, 0.4284], ["Ga", 0.6667, 0.1667, 0.4284], ["Ga", 0.8333, 0.5, 0.4284], ["Ga", 0.0, 0.8333, 0.4284], ["Ga", 1.0, 0.3333, 0.4284], ["N", 0.0, 0.5, 0.4149], ["N", 0.1667, 0.8333, 0.4149], ["N", 0.0, 0.0, 0.4149], ["N", 0.1667, 0.3333, 0.4149], ["N", 0.3333, 0.6667, 0.4149], ["N", 0.3333, 0.1667, 0.4149], ["N", 0.5, 0.5, 0.4149], ["N", 0.6667, 0.8333, 0.4149], ["N", 0.5, 0.0, 0.4149], ["N", 0.6667, 0.3333, 0.4149], ["N", 0.8333, 0.6667, 0.4149], ["N", 0.8333, 0.1667, 0.4149], ["Ga", 0.0, 0.5, 0.3735], ["Ga", 0.1667, 0.8333, 0.3735], ["Ga", 0.0, 0.0, 0.3735], ["Ga", 0.1667, 0.3333, 0.3735], ["Ga", 0.3333, 0.6667, 0.3735], ["Ga", 0.3333, 0.1667, 0.3735], ["Ga", 0.5, 0.5, 0.3735], ["Ga", 0.6667, 0.8333, 0.3735], ["Ga", 0.5, 0.0, 0.3735], ["Ga", 0.6667, 0.3333, 0.3735], ["Ga", 0.8333, 0.6667, 0.3735], ["Ga", 0.8333, 0.1667, 0.3735], ["N", 0.1667, 0.6667, 0.36], ["N", 0.3333, 1.0, 0.36], ["N", 0.1667, 0.1667, 0.36], ["N", 0.3333, 0.5, 0.36], ["N", 0.5, 0.8333, 0.36], ["N", 0.5, 0.3333, 0.36], ["N", 0.6667, 0.6667, 0.36], ["N", 0.8333, 1.0, 0.36], ["N", 0.6667, 0.1667, 0.36], ["N", 0.8333, 0.5, 0.36], ["N", 0.0, 0.8333, 0.36], ["N", 1.0, 0.3333, 0.36], ["H", 0.3333, 1.0, 0.3384], ["H", 0.1667, 0.1667, 0.3384], ["H", 0.3333, 0.5, 0.3384], ["H", 0.5, 0.8333, 0.3384], ["H", 0.6667, 0.6667, 0.3384], ["H", 0.6667, 0.1667, 0.3384], ["H", 0.8333, 0.5, 0.3384], ["H", 0.0, 0.8333, 0.3384], ["H", 1.0, 0.3333, 0.3384], ["Ga", 0.9893, 0.4939, 0.9998], ["Ga", 0.1652, 0.8338, 0.9984], ["Ga", 0.0002, 0.0066, 0.9997], ["Ga", 0.1661, 0.3355, 0.003], ["Ga", 0.3275, 0.6589, 0.0008], ["Ga", 0.3296, 0.1678, 0.999], ["Ga", 0.5039, 0.4976, 0.002], ["Ga", 0.6651, 0.8354, 0.0011], ["Ga", 0.5011, 0.9953, 0.0017], ["Ga", 0.6607, 0.3319, 0.0015], ["Ga", 0.8334, 0.6677, 0.9991], ["Ga", 0.8338, 0.1702, 0.9975], ["N", 0.1625, 0.6654, 0.0124], ["N", 0.3337, 0.9988, 0.0122], ["N", 0.166, 0.1688, 0.0144], ["N", 0.3373, 0.5003, 0.0145], ["N", 0.4939, 0.8262, 0.014], ["N", 0.4945, 0.3282, 0.0151], ["N", 0.668, 0.6705, 0.0137], ["N", 0.8317, 0.0032, 0.0133], ["N", 0.6658, 0.166, 0.0132], ["N", 0.827, 0.4994, 0.0141], ["N", 0.0022, 0.8375, 0.0127], ["N", 0.9976, 0.3326, 0.014], ["Ga", 0.1657, 0.6668, 0.0543], ["Ga", 0.3329, 0.9999, 0.0542], ["Ga", 0.1668, 0.1665, 0.0551], ["Ga", 0.3344, 0.5003, 0.0555], ["Ga", 0.4991, 0.832, 0.0553], ["Ga", 0.4989, 0.3321, 0.0555], ["Ga", 0.6677, 0.6676, 0.0548], ["Ga", 0.8338, 0.0014, 0.0544], ["Ga", 0.6675, 0.1671, 0.0546], ["Ga", 0.8326, 0.5004, 0.0549], ["Ga", 0.0004, 0.834, 0.0542], ["Ga", 0.9988, 0.3328, 0.0549], ["N", 0.0, 0.5, 0.0684], ["N", 0.1667, 0.8333, 0.0684], ["N", 0.0, 0.0, 0.0684], ["N", 0.1667, 0.3333, 0.0684], ["N", 0.3333, 0.6667, 0.0684], ["N", 0.3333, 0.1667, 0.0684], ["N", 0.5, 0.5, 0.0684], ["N", 0.6667, 0.8333, 0.0684], ["N", 0.5, 0.0, 0.0684], ["N", 0.6667, 0.3333, 0.0684], ["N", 0.8333, 0.6667, 0.0684], ["N", 0.8333, 0.1667, 0.0684], ["Ga", 0.0, 0.5, 0.1098], ["Ga", 0.1667, 0.8333, 0.1098], ["Ga", 0.0, 0.0, 0.1098], ["Ga", 0.1667, 0.3333, 0.1098], ["Ga", 0.3333, 0.6667, 0.1098], ["Ga", 0.3333, 0.1667, 0.1098], ["Ga", 0.5, 0.5, 0.1098], ["Ga", 0.6667, 0.8333, 0.1098], ["Ga", 0.5, 0.0, 0.1098], ["Ga", 0.6667, 0.3333, 0.1098], ["Ga", 0.8333, 0.6667, 0.1098], ["Ga", 0.8333, 0.1667, 0.1098], ["N", 0.1667, 0.6667, 0.1233], ["N", 0.3333, 1.0, 0.1233], ["N", 0.1667, 0.1667, 0.1233], ["N", 0.3333, 0.5, 0.1233], ["N", 0.5, 0.8333, 0.1233], ["N", 0.5, 0.3333, 0.1233], ["N", 0.6667, 0.6667, 0.1233], ["N", 0.8333, 1.0, 0.1233], ["N", 0.6667, 0.1667, 0.1233], ["N", 0.8333, 0.5, 0.1233], ["N", 0.0, 0.8333, 0.1233], ["N", 1.0, 0.3333, 0.1233], ["Ga", 0.1667, 0.6667, 0.1647], ["Ga", 0.3333, 1.0, 0.1647], ["Ga", 0.1667, 0.1667, 0.1647], ["Ga", 0.3333, 0.5, 0.1647], ["Ga", 0.5, 0.8333, 0.1647], ["Ga", 0.5, 0.3333, 0.1647], ["Ga", 0.6667, 0.6667, 0.1647], ["Ga", 0.8333, 1.0, 0.1647], ["Ga", 0.6667, 0.1667, 0.1647], ["Ga", 0.8333, 0.5, 0.1647], ["Ga", 0.0, 0.8333, 0.1647], ["Ga", 1.0, 0.3333, 0.1647], ["N", 0.0, 0.5, 0.1782], ["N", 0.1667, 0.8333, 0.1782], ["N", 0.0, 0.0, 0.1782], ["N", 0.1667, 0.3333, 0.1782], ["N", 0.3333, 0.6667, 0.1782], ["N", 0.3333, 0.1667, 0.1782], ["N", 0.5, 0.5, 0.1782], ["N", 0.6667, 0.8333, 0.1782], ["N", 0.5, 0.0, 0.1782], ["N", 0.6667, 0.3333, 0.1782], ["N", 0.8333, 0.6667, 0.1782], ["N", 0.8333, 0.1667, 0.1782], ["Ga", 0.0, 0.5, 0.2196], ["Ga", 0.1667, 0.8333, 0.2196], ["Ga", 0.0, 0.0, 0.2196], ["Ga", 0.1667, 0.3333, 0.2196], ["Ga", 0.3333, 0.6667, 0.2196], ["Ga", 0.3333, 0.1667, 0.2196], ["Ga", 0.5, 0.5, 0.2196], ["Ga", 0.6667, 0.8333, 0.2196], ["Ga", 0.5, 0.0, 0.2196], ["Ga", 0.6667, 0.3333, 0.2196], ["Ga", 0.8333, 0.6667, 0.2196], ["Ga", 0.8333, 0.1667, 0.2196], ["N", 0.1667, 0.6667, 0.2331], ["N", 0.3333, 1.0, 0.2331], ["N", 0.1667, 0.1667, 0.2331], ["N", 0.3333, 0.5, 0.2331], ["N", 0.5, 0.8333, 0.2331], ["N", 0.5, 0.3333, 0.2331], ["N", 0.6667, 0.6667, 0.2331], ["N", 0.8333, 1.0, 0.2331], ["N", 0.6667, 0.1667, 0.2331], ["N", 0.8333, 0.5, 0.2331], ["N", 0.0, 0.8333, 0.2331], ["N", 1.0, 0.3333, 0.2331], ["H", 0.3333, 1.0, 0.2547], ["H", 0.1667, 0.1667, 0.2547], ["H", 0.3333, 0.5, 0.2547], ["H", 0.5, 0.8333, 0.2547], ["H", 0.6667, 0.6667, 0.2547], ["H", 0.6667, 0.1667, 0.2547], ["H", 0.8333, 0.5, 0.2547], ["H", 0.0, 0.8333, 0.2547], ["H", 1.0, 0.3333, 0.2547], ["O", 0.2131, 0.6288, 0.8626], ["O", 0.6996, 0.1852, 0.6756], ["O", 0.5401, 0.4923, 0.9642], ["O", 0.3624, 0.9462, 0.8204], ["O", 0.0423, 0.5428, 0.9121], ["O", 0.4393, 0.8209, 0.8756], ["O", 0.5208, 0.3525, 0.67], ["O", 0.8427, 0.685, 0.961], ["Mg", 0.6904, 0.6843, 0.9355], ["O", 0.6383, 0.3441, 0.6301], ["Mg", 0.9829, 0.5342, 0.7778], ["B", 0.0936, 0.2141, 0.8929], ["O", 0.1689, 0.5082, 0.6873], ["Mg", 0.8814, 0.8055, 0.8783], ["Mg", 0.0134, 0.5502, 0.8721], ["Mg", 0.1847, 0.1455, 0.8515], ["O", 0.8805, 0.3344, 0.7946], ["O", 0.0813, 0.6828, 0.7352], ["B", 0.7588, 0.5144, 0.7382], ["B", 0.3584, 0.9222, 0.691], ["B", 0.8764, 0.9845, 0.8387], ["O", 0.8235, 0.1775, 0.9589], ["Mg", 0.7508, 0.6792, 0.7831], ["O", 0.8697, 0.659, 0.6315], ["O", 0.5457, 0.4801, 0.7659], ["O", 0.4748, 0.1053, 0.9149], ["O", 0.0076, 0.9803, 0.632], ["O", 0.8615, 0.5983, 0.8818], ["Mg", 0.266, 0.7866, 0.7902], ["O", 0.2582, 0.4263, 0.7216], ["O", 0.1987, 0.3707, 0.6321], ["B", 0.1935, 0.4764, 0.7963], ["Mg", 0.1935, 0.0113, 0.6505], ["Mg", 0.526, 0.1604, 0.8232], ["Mg", 0.0041, 0.0566, 0.7859], ["B", 0.3287, 0.8358, 0.641], ["O", 0.9737, 0.4852, 0.962], ["O", 0.5124, 0.9753, 0.9617], ["Mg", 0.9604, 0.3428, 0.9318], ["Mg", 0.3501, 0.3899, 0.7523], ["O", 0.2611, 0.3986, 0.7876], ["O", 0.5189, 0.4847, 0.6309], ["O", 0.0083, 0.0271, 0.961], ["O", 0.6783, 0.8161, 0.7948], ["O", 0.4402, 0.8793, 0.7651], ["O", 0.3282, 0.6952, 0.6314], ["B", 0.7668, 0.2777, 0.8783], ["Mg", 0.5261, 0.5074, 0.8438], ["O", 0.9261, 0.2022, 0.6772], ["O", 0.9861, 0.6517, 0.6736], ["B", 0.284, 0.495, 0.6968], ["O", 0.1149, 0.8968, 0.7169], ["O", 0.5223, 0.2892, 0.7944], ["Mg", 0.5603, 0.7338, 0.8736], ["Mg", 0.9804, 0.0633, 0.6686], ["Mg", 0.857, 0.0236, 0.9343], ["O", 0.459, 0.962, 0.633], ["O", 0.9072, 0.0885, 0.8198], ["Mg", 0.9533, 0.2786, 0.8331], ["O", 0.8792, 0.3533, 0.8614], ["Mg", 0.5546, 0.4197, 0.7086], ["B", 0.6062, 0.43, 0.9506], ["O", 0.0896, 0.2666, 0.867], ["O", 0.8744, 0.8751, 0.6826], ["O", 0.8618, 0.8536, 0.9166], ["Mg", 0.8305, 0.8074, 0.6458], ["O", 0.0008, 0.5344, 0.6321], ["O", 0.1659, 0.8834, 0.7657], ["Mg", 0.1559, 0.5078, 0.6464], ["O", 0.1774, 0.1523, 0.6782], ["O", 0.9504, 0.853, 0.7855], ["O", 0.1817, 0.1662, 0.8062], ["O", 0.8035, 0.1609, 0.6334], ["O", 0.5504, 0.0915, 0.7382], ["Mg", 0.2516, 0.1007, 0.71], ["O", 0.3652, 0.0428, 0.6832], ["Mg", 0.992, 0.8548, 0.9454], ["B", 0.9098, 0.1896, 0.75], ["B", 0.0496, 0.8145, 0.7858], ["O", 0.0567, 0.7153, 0.801], ["O", 0.6177, 0.4149, 0.868], ["B", 0.6387, 0.7903, 0.8226], ["O", 0.3437, 0.172, 0.631], ["O", 0.1305, 0.4335, 0.8217], ["O", 0.9042, 0.2848, 0.7325], ["B", 0.9537, 0.6167, 0.646], ["Mg", 0.6214, 0.9508, 0.7835], ["O", 0.7428, 0.5963, 0.718], ["O", 0.6474, 0.5282, 0.8112], ["Mg", 0.1388, 0.645, 0.9448], ["O", 0.1686, 0.8345, 0.9572], ["Mg", 0.1759, 0.193, 0.9404], ["O", 0.6586, 0.8608, 0.9619], ["O", 0.2932, 0.6113, 0.9612], ["O", 0.7317, 0.8853, 0.844], ["O", 0.78, 0.3017, 0.908], ["Mg", 0.0571, 0.3006, 0.7097], ["O", 0.3716, 0.8809, 0.7178], ["O", 0.3939, 0.525, 0.6795], ["O", 0.1875, 0.3576, 0.9638], ["O", 0.639, 0.1738, 0.8674], ["O", 0.8286, 0.5632, 0.7627], ["Mg", 0.5198, 0.2405, 0.7548], ["B", 0.8103, 0.1844, 0.6621], ["B", 0.3186, 0.9674, 0.8457], ["O", 0.3158, 0.8121, 0.6722], ["O", 0.3324, 0.3593, 0.8337], ["Mg", 0.7197, 0.2256, 0.7163], ["B", 0.4206, 0.5566, 0.9067], ["B", 0.2712, 0.4844, 0.9507], ["O", 0.1868, 0.167, 0.8974], ["O", 0.6608, 0.4835, 0.9252], ["B", 0.1224, 0.8197, 0.7389], ["O", 0.3089, 0.1519, 0.9609], ["Mg", 0.3451, 0.0135, 0.9445], ["B", 0.5655, 0.3993, 0.6432], ["B", 0.4557, 0.9528, 0.7411], ["O", 0.7971, 0.1181, 0.7687], ["O", 0.3897, 0.2613, 0.7302], ["O", 0.6574, 0.7893, 0.6314], ["O", 0.5185, 0.6854, 0.8324], ["O", 0.9749, 0.9683, 0.853], ["Mg", 0.1409, 0.6646, 0.6978], ["Mg", 0.541, 0.0044, 0.8912], ["O", 0.6327, 0.3277, 0.9624], ["Mg", 0.525, 0.1589, 0.6552], ["O", 0.6581, 0.1229, 0.804], ["O", 0.2057, 0.843, 0.6314], ["O", 0.0105, 0.2053, 0.916], ["B", 0.6019, 0.9326, 0.9485], ["O", 0.6851, 0.3709, 0.731], ["O", 0.5323, 0.6758, 0.9155], ["O", 0.4065, 0.5217, 0.879], ["B", 0.3028, 0.7647, 0.8675], ["O", 0.6511, 0.9852, 0.9223], ["B", 0.779, 0.2034, 0.7899], ["Mg", 0.8499, 0.5095, 0.9214], ["B", 0.2595, 0.3052, 0.8093], ["Mg", 0.9166, 0.7529, 0.7022], ["Mg", 0.2428, 0.4633, 0.8556], ["Mg", 0.4844, 0.6536, 0.6484], ["Mg", 0.315, 0.3152, 0.6554], ["B", 0.5715, 0.4315, 0.7912], ["O", 0.1912, 0.576, 0.7805], ["Mg", 0.4947, 0.2307, 0.8838], ["O", 0.693, 0.6543, 0.8689], ["O", 0.013, 0.1582, 0.7489], ["O", 0.3111, 0.4668, 0.9246], ["O", 0.2525, 0.8616, 0.8656], ["B", 0.7215, 0.5479, 0.8734], ["O", 0.3566, 0.1057, 0.8528], ["Mg", 0.6536, 0.1808, 0.9386]]}, "definitions": "The barrier for holes is the channel's valence edge less the insulator's, and that for electrons is the insulator's conduction edge less the channel's. By our own rule, the glass's valence edge passes over one filled level for every 20 anions, which in oxides usually puts it 0.2 to 0.7 eV under the highest, and with nitrogen can put it further. Its conduction edge passes over up to as many empty levels that are spread over fewer than ten atoms.", "run_times": ["r²SCAN and HSE06 on the channel's crystal (4 atoms): 11 s on 16 vCPUs (Intel Xeon).", "melt, quench and vibrations of the glass with PET-MAD, 6 runs (132 atoms): 3,853 to 4,611 s each on 4 vCPUs (AMD EPYC).", "r²SCAN relaxation of the glass in the DFT code, 6 runs (132 atoms): 146 to 517 s each on 16 vCPUs (AMD EPYC, Intel Xeon).", "levels of the glass in the DFT code, once with HSE06 and twice with dielectric-dependent PBE0, 6 runs (132 atoms): 343 to 592 s each on 16 vCPUs (Intel Xeon).", "melt and quench of the insulator on the channel with PET-MAD, 10 runs (320 atoms): 1,095 to 2,687 s each on 16 vCPUs (AMD EPYC, Intel Xeon).", "r²SCAN relaxation of the stack in the DFT code, 10 runs (410 atoms): 378 to 1,210 s each on 16 vCPUs (AMD EPYC, Intel Xeon)."]}